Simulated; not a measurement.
{"formula": "NiO", "space_group": "Fm-3m", "property": "the paramagnet's gap, local moments and mass enhancement, from its d electrons' repulsion", "method": {"name": "DFT+DMFT, starting from the crystal as relaxed in r²SCAN+U (U = 2.4 eV on Ni)", "program": "w2dynamics 1.1.5; Quantum ESPRESSO 7.5; TRIQS 4.0.2", "settings": {"double_counting": "following", "bands": "pbesol", "kelvin": 600, "anion_u": true}, "run_in": "PBEsol+DMFT at 600 K", "by_quantity": ["band gap: PBEsol+DMFT at 600 K, paramagnetic"], "in_general": "Dynamical mean-field theory solves open d shells' density–density repulsion by quantum Monte Carlo, without magnetic order, spin–orbit coupling or correlations between atoms. It starts from DFT, with a fixed U lowering anions' p levels. U is from linear response (±0.5 eV), and J 70% of the atom's. Gaps are mostly within 1 eV of measurement (Fe₂O₃'s is nearly doubled), γ within about threefold. Some Mott insulators stay metallic. This calculation starts from PBEsol's bands. In our tests its gaps on r²SCAN's and PBEsol's bands differed by up to about 0.8 eV, either way. On r²SCAN's its γ was lower in 9 of 10 metals, typically by 15%, and so further below measurement in 8. On r²SCAN's bands over a third of the high-spin oxides of Mn, Fe and Co didn't settle, and so got no values. On PBEsol's, the fluoride MnF₂'s gap is 2 to 4 eV too narrow. Quantum ESPRESSO gives the bands and U. TRIQS gives the orbitals and lattice sums, and w2dynamics the Monte Carlo, which TRIQS repeats. Our own scripts run the loop, fit the self-energy, and derive gaps, masses and γ.", "caveats": ["A broad band may give none, though it holds many states. The gap is found from a self-energy that is continued from imaginary frequencies, so gaps that differ by under about 0.4 eV may differ only by noise.", "Hund's coupling, the double counting and the use of a U on anions were chosen here to suit measured gaps, masses and heat capacities, perhaps including this crystal's."]}, "notes": ["DFT+DMFT of the paramagnet at 600 K, by w2dynamics and TRIQS on Quantum ESPRESSO's PBEsol bands without spin. The p levels are lowered by a fixed U, from linear response in other compounds: 8 eV on O. The d shells have U from linear response and J at 70% of the free atom's: 8.5 and 0.93 eV for Ni."], "structure": {"cell": {"a": 4.183}, "sites": [["Ni", "4a", 0, 0, 0], ["O", "4b", 0.5, 0.5, 0.5]], "relaxed_in": "r²SCAN+U (U = 2.4 eV on Ni)", "starting_structure": "a measured one from the Crystallography Open Database"}, "values": {"paramagnet's_state_by_DMFT_(insulator_semimetal_bad_metal_damped_metal_or_Fermi_liquid)": "insulator", "paramagnet's_gap_by_DMFT_in_eV": 4.4, "magnetic_ions'_share_of_the_states_at_the_poorer_edge_of_the_gap_by_DMFT_taken_as_0_if_there_is_no_gap_or_a_wide_band_sets_it_in_%": 76, "mass_enhancement_by_DMFT": null, "electronic_heat_capacity_coefficient_γ_by_DMFT_per_formula_unit_in_mJ/(mol_K²)": null, "paramagnet's_largest_lasting_local_moment_along_one_axis_by_DMFT_in_μB": 1.9, "largest_instantaneous_local_moment_along_one_axis_by_DMFT_in_μB": 1.91}, "notes_on_the_results": {"notes": ["The paramagnet is an insulator, with a gap of 4.4 eV, where the bands have none. In their nearest 0.5 eV, the main bodies of states are 76% Ni d on the filled side and 81% Ni d on the empty one. They begin 0.4 eV further apart than the gap's edges, so the few states that set it may be of another kind.", "Ni's d shell holds 8.11 electrons with its share of the bonds (8.45 in the bands), and that number fluctuates by ±0.33. Electrons in each orbital, lowest level first: t₂g 2.00 × 3; eg 1.05 × 2.", "Ni's moment is 1.91 μB at any instant, as a root mean square along one axis, and 1.88 μB of that lasts rather than being screened. Its d states peak at about −2.7 and +3.4 eV from the middle of the gap. Peaks that lie over 1 eV away are rough, and may merge. A broad band may give none, though it holds many states. The gap is found from a self-energy that is continued from imaginary frequencies, so gaps that differ by under about 0.4 eV may differ only by noise."], "on_the_method": {"caveats": ["In their nearest 0.5 eV, the main bodies of states are 76% Ni d on the filled side and 81% Ni d on the empty one. They begin 0.4 eV further apart than the gap's edges, so the few states that set it may be of another kind."]}}, "run_times": {"this_calculation": ["Quantum ESPRESSO, DFPT@PBEsol linear-response Hubbard U with its ground state (2 atoms, 1 perturbed atom, coarse k- and q-meshes): 21 s on 16 vCPUs (AMD EPYC)."]}}